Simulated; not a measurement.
{"formula": "La4RhAg", "space_group": "F-43m", "property": "Bader charges", "method": {"name": "r²SCAN, with Bader's analysis of the density", "program": "our DFT code", "known_error": "In our tests on over 100 crystals, our DFT code's and VASP's mean charges of an element differed by 0.01 e in the median, and by about 0.3 e at most, in perchlorates, where our DFT code's match a calculation with all the electrons."}, "notes": ["Sites are numbered by element in the order of the structure's list, and are given only where an element's atoms differ by 0.05 e or more.", "A Bader charge is not an oxidation state: in a salt it's usually smaller, and in an alloy it also counts how the atoms share the space.", "Our own script averages the atoms' charges, and gives any maximum of the density on a bond between two like atoms of a non-metal or metalloid to those atoms.", "Electrons between the atoms, as in an electride, count as an atom's unless the density has a maximum there."], "values": {"mean_charges_e": {"La": 0.8, "Rh": -1.94, "Ag": -1.21}, "charges_of_unlike_sites_e": {"La1": 1.06, "La2": 0.58, "La3": 0.84}, "mean_basin_volumes_Å3": {"La": 28.9, "Rh": 29.4, "Ag": 31.8}, "electrons_outside_the_atoms_per_formula_unit": 0.04}, "structure": {"cell": {"a": 14.152}, "sites": [["La", "16e", 0.0998, 0.0998, 0.0998], ["La", "24f", 0.3114, 0, 0], ["La", "24g", 0.5596, 0.25, 0.25], ["Rh", "16e", 0.8913, 0.8913, 0.8913], ["Ag", "16e", 0.3294, 0.3294, 0.3294]], "relaxed_in": "r²SCAN", "starting_structure": "a calculated one from the Alexandria database"}, "ground_state": {"method": "r²SCAN", "program": "our DFT code", "energy_above_hull_meV_per_atom": 11, "magnetic_order": "none"}, "notes_on_the_results": {"notes": ["The density has maxima away from the nuclei, whose 0.04 electrons per formula unit belong to no atom."]}, "run_times": {"this_property": ["Our DFT code, r²SCAN single point with Bader charges (24 atoms, 5×5×5 k-mesh): 3.0 min on 4 vCPUs (Intel Xeon)."]}}